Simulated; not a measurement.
{"formula": "MgIn4SnS8", "space_group": "R3m", "property": "lattice thermal conductivity", "of": {"temperature_K": 600}, "method": {"name": "the phonons' Boltzmann equation with three-phonon, four-phonon and isotope scattering but none by electrons, and wave-like tunnelling between branches, on forces from r²SCAN", "program": "The DFT code, phono3py 4.13 and FourPhonon 1.3, with our own scripts for the force constants", "known_error": "In our tests near 300 K, some in PBEsol, crystals that were too anharmonic for this method or had imaginary modes came out at 0.3 to 4 times the measured value."}, "notes": ["The crystal is taken as perfectly ordered, and any mixing of its elements on one kind of site, as in a solid solution, would usually lower the conductivity, and greatly if their masses differ widely.", "In r²SCAN the crystal has no gap, or one of under 0.1 eV. Heat that electrons carry, which is most of a good metal's, is left out, and so is their scattering of phonons. In our test, InAs, InSb and black phosphorus, whose calculated gaps are under 0.1 eV, came within 13% of their measured conductivities. Cu, TiC and θ-TaN came within 15% of the lattice's part in published calculations that have that scattering, but W was 4 times as high. Al was about 2 to 3.5 times as high as published even without it. TiN, HfN, TaC and NbC, which were checked for their high values, were 4 to 9 times as high as published lattice parts.", "An element's sites are numbered in the order in which the structure lists them.", "The supercells' electrons are smeared by 0.2 eV, which weakens any anomaly that comes from the Fermi surface.", "Wavevectors q are in the reciprocal axes of the conventional cell.", "The values leave out spin–orbit coupling."], "caution": "Some of these results are doubtful; see the notes after them.", "values": {"conductivity_W_per_m_K": null}, "structure": {"cell": {"a": 7.795, "c": 18.938}, "sites": [["Mg", "3a", 0, 0, 0], ["In", "3a", 0, 0, 0.2395], ["In", "9b", 0.1702, 0.8298, 0.4535], ["Sn", "3a", 0, 0, 0.6249], ["S", "3a", 0, 0, 0.3769], ["S", "3a", 0, 0, 0.8658], ["S", "9b", 0.1626, 0.8374, 0.7131], ["S", "9b", 0.1742, 0.8258, 0.1968]], "relaxed_in": "r²SCAN", "starting_structure": "a calculated one from the Alexandria database"}, "ground_state": {"method": "r²SCAN", "program": "dft", "energy_above_hull_meV_per_atom": 74, "magnetic_order": "none"}, "notes_on_the_results": {"notes": ["The conductivity isn't settled, since in displacements as large as thermal motion's at 600 K the cubic forces are 30.7% of the harmonic ones, and we trust force constants of the lattice at rest only up to 30%. The fitted force constants give no imaginary phonon.", "Its phonons' widths are on average 8.6% of their frequencies, where we trust this perturbation theory only up to 8%. The solution itself came to 1.23 W/(m K), as a mean over directions. That and the figures below may be far off, and count as no values. In our tests, crystals that were too anharmonic mostly came out at 0.4 to 0.9 times their measured conductivities, but CuI at 4 times. The force constants were fitted to the forces in 100 randomly displaced supercells, without the long-range forces of Born charges, which need a gap.", "By direction, the solution came to 1.23 W/(m K) in the plane of a and b, and 1.24 along c.", "The heat capacity is 1.71 MJ/(m³ K). In displacements as large as classical thermal motion's, the cubic forces are 31% of the harmonic ones. The strongest bonds set that figure, which says little of a loosely held atom. Over all the modes, most of which carry little heat, the phonons' widths are on average 8.6% of their frequencies. Four-phonon collisions make 17% of the scattering of those that carry the heat.", "Half of the heat is carried by phonons below 30 cm⁻¹, and nine tenths below 84, in a spectrum that reaches 346 and whose widest gap runs from 258 to 278. Half is carried by free paths of over 31 nm, in modes that hold 0.36% of the heat capacity. Half is carried by phonons that are faster than 2.3 km/s, and half by those that live longer than 13 ps. These medians follow whichever modes still carry the heat, so more scattering can raise them.", "By frequency, in steps of 20 cm⁻¹ from zero, the shares of the heat are 21, 50, 14, 5, 5 and 1%, with 5% above 120. By branch, counted from the lowest at each wavevector, the first 6 carry 23, 31, 22, 2, 4 and 3%, and the other 36 together 14%.", "These are the 8 modes with the largest shares of the heat on this mesh of 729 wavevectors, each with its number of equivalent wavevectors, its frequency, speed and lifetime, and their joint share: branch 3 at q = (1/9, 0, 0), ×6, 26 cm⁻¹, 4.8 km/s, 24 ps, 10.1%; branch 2 at q = (1/9, 0, 0), ×6, 13 cm⁻¹, 2.4 km/s, 48 ps, 5.2%; branch 3 at q = (1/9, 0, 1/3), ×6, 37 cm⁻¹, 4.5 km/s, 13 ps, 4.6%; branch 1 at q = (1/9, 0, 0), ×6, 10 cm⁻¹, 2.0 km/s, 54 ps, 3.9%; branch 3 at q = (0, 1/9, 1/3), ×6, 34 cm⁻¹, 4.0 km/s, 11 ps, 3.2%; branch 3 at q = (0, 0, 1/3), ×2, 27 cm⁻¹, 4.4 km/s, 18 ps, 2.6%; branch 2 at q = (1/9, 0, 1/3), ×6, 19 cm⁻¹, 2.4 km/s, 26 ps, 2.6%; branch 1 at q = (0, 1/9, 1/3), ×6, 19 cm⁻¹, 2.4 km/s, 25 ps, 2.4%. The modes nearest Γ also stand for the longer waves that the mesh misses, so their shares, and those of the lowest frequencies, depend on the mesh. The four-phonon rates are sampled at random, so the lifetime and share of a mode that is scattered mostly that way can be far off.", "It would be 17% higher without four-phonon scattering, the same with one isotope of each element, and the same by relaxation times. Tunnelling between modes gives 23% of it, or 0.29 W/(m K), which is left out of the shares of the heat above. Our own correction for the longest sound waves, which phono3py's mesh samples poorly, gives 13% of the conductivity. In grains of 100 nm, whose walls scatter every phonon, it is 0.95 W/(m K), or 77% as much. That includes 0.28 W/(m K) of tunnelling, which was calculated again with the walls' scattering added to the modes' widths. Of the heat in those grains, tunnelling aside, half is carried below 35 cm⁻¹ and nine tenths below 95, and the lowest three branches carry 68%. With tunnelling, the conductivity within such a grain is 0.94 W/(m K) along a, 0.94 along b and 0.98 along c. Tunnelling isn't calculated again for the mean values without four-phonon scattering and with one isotope of each element, but is held at 0.29 W/(m K).", "By the fitted force constants, the lowest optical mode at Γ is 46 cm⁻¹, with 56% of its kinetic energy on In (56% on In2), 33% on Sn and 11% on S; and the lowest mode of the waves that double the cell, at q = (1/2, 0, 1/2), is 36 cm⁻¹, moving the atoms mostly along c, with 50% of its kinetic energy on In (41% on In2), 26% on Sn and 23% on S (10% on S4). Under 40 cm⁻¹ the fit can be off by tens of cm⁻¹, and can hide a weak instability. A mode can be low because its atoms are heavy, so these shares needn't show which atom is held most loosely.", "At 600 K its phonons are strongly damped. Heat then also shifts their frequencies, which is left out, and can change the value by a third or more.", "A separate calculation of its harmonic spectrum, by frozen waves, found no imaginary mode at its own wavevectors.", "The remaining notes are on the crystal's structure and ground state.", "The ground state's Fermi level lies about 1.6 eV above a gap of about 0.4 eV, with 2 electrons between them for every 14 atoms."]}, "run_times": {"this_property": ["Drawing of randomly displaced supercells: 2 s on 4 vCPUs (AMD EPYC).", "r²SCAN single point, 104 runs: from 10 s (42 atoms, 24 k-points) to 93 s (70 atoms, 40 k-points) on 16 vCPUs, summing to 69 min.", "phono3py and FourPhonon, phonon Boltzmann transport with three-phonon scattering and randomly sampled four-phonon processes, after a fit of force constants to given forces (14 atoms, 729 three-phonon q-points): 6.6 min on 16 vCPUs (Intel Xeon).", "Together these used 20 vCPU-hours."]}}